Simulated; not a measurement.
{"formula": "SrCo3(CO3)4", "space_group": "R3", "property": "electronic permittivity and Born charges", "method": {"name": "HSE06 perturbation theory, with the ions held, on the structure from r²SCAN+U (U = 2.3 eV on Co), in its magnetic order and averaged over that order's domains", "program": "dft", "known_error": "In our tests of HSE06 on 15 magnetic insulators, beside four in which it gave no value or didn't finish, the electronic permittivity was typically 6% from the measured one, and no crystal's mean error was much over 10%, except in two compounds of Eu, whose values were 20 and 51% too high."}, "notes": ["The indices and the reflectance, at normal incidence, hold well below the gap and above the vibrations, and the polarisability is by Clausius and Mossotti's relation. A single permittivity is a mean over directions, and the single index and the reflectance follow from the mean electronic permittivity. The principal indices are listed lowest first, and the birefringence is their spread.", "Tensors have x along a and y in the plane of a and b, and a Born tensor is that of the atom at its site's listed position, with a row for each direction of the field. An element's sites are numbered in the structure's order.", "The structure's stability wasn't tested in HSE06.", "The remaining notes are on the crystal's structure and ground state.", "In our tests on oxides, the gap in r²SCAN with a U missed measured ones by 0.5 eV on average, and was about as often too wide as too narrow.", "r²SCAN+U can choose the wrong magnetic order, or give one to a crystal that really has none.", "With a U, an order of the d orbitals can distort a crystal far more than it really does."], "caution": "The crystal's structure or ground state is in some doubt; see the notes after the results.", "values": {"electronic_permittivity": 3.01, "refractive_index": 1.74, "principal_refractive_indices": [1.604, 1.799, 1.799], "birefringence": 0.195, "reflectance_below_the_gap": 0.072, "electronic_polarisability_Å3_per_formula_unit": 20.4, "electronic_permittivity_tensor": [[3.24, 0, 0], [0, 3.24, 0], [0, 0, 2.57]], "born_charges_e": [{"site": "Sr", "mean": 2.5, "tensor": [[2.51, 0, 0], [0, 2.51, 0], [0, 0, 2.5]]}, {"site": "Co", "mean": 2.45, "tensor": [[2.52, -0.05, 0.09], [-0.07, 2.53, 0.06], [0.06, -0.01, 2.31]]}, {"site": "C1", "mean": 2.52, "tensor": [[3.63, -0.03, 0], [0.03, 3.63, 0], [0, 0, 0.3]]}, {"site": "C2", "mean": 2.42, "tensor": [[3.35, -0.04, -0.26], [-0.04, 3.4, -0.11], [-0.45, -0.2, 0.5]]}, {"site": "O1", "mean": -1.66, "tensor": [[-1.61, 0.69, 0.2], [0.71, -2.45, 0.08], [0.17, 0.05, -0.93]]}, {"site": "O2", "mean": -1.6, "tensor": [[-2.66, 0.01, -0.25], [-0.1, -1.17, -0.22], [-0.35, -0.17, -0.97]]}, {"site": "O3", "mean": -1.59, "tensor": [[-2.66, 0, 0.24], [0.08, -1.19, -0.22], [0.39, -0.21, -0.93]]}, {"site": "O4", "mean": -1.68, "tensor": [[-1.66, -0.81, -0.27], [-0.8, -2.48, 0.14], [-0.18, 0.12, -0.9]]}]}, "structure": {"cell": {"a": 9.615, "c": 7.966}, "sites": [["Sr", "3a", 0, 0, 0], ["Co", "9b", 0.0016, 0.5451, 0.0021], ["C", "3a", 0, 0, 0.5004], ["C", "9b", 0.0005, 0.4533, 0.502], ["O", "9b", 0.0017, 0.589, 0.5048], ["O", "9b", 0.0098, 0.21, 0.1881], ["O", "9b", 0.1329, 0.4552, 0.4801], ["O", "9b", 0.1359, 0.1321, 0.5001]], "relaxed_in": "r²SCAN+U (U = 2.3 eV on Co)", "starting_structure": "a calculated one from the Alexandria database"}, "ground_state": {"method": "r²SCAN+U", "program": "dft", "energy_above_hull_meV_per_atom": 34, "magnetic_order": "ferrimagnetic", "kind_of_order_is_decided_in_this_method": false}, "notes_on_the_results": {"notes": ["The remaining notes are on the crystal's structure and ground state.", "The crystal's structure is within 0.1 Å of space group R32.", "The crystal's relaxation began in space group R32 with 20 atoms in the primitive cell, and didn't keep that symmetry.", "The magnetic order is undecided, since the lowest states are too close to rank with confidence.", "The gap depends on the order: in r²SCAN+U and on the same k-points, another state, with opposed spins and no net moment, has a gap that is 0.12 eV wider."]}, "run_times": {"this_property": ["HSE06 single point (20 atoms, 18 k-points, spin-polarised): 8.9 min on 16 vCPUs (Intel Xeon).", "HSE06 DFPT permittivity and Born charges with their ground state (20 atoms, 18 k-points, further k-points of its own for the field's response, spin-polarised): 13 min on 16 vCPUs (Intel Xeon).", "Together these used 5.9 vCPU-hours."]}}